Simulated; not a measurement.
{"formula": "C11H13BrO", "space_group": "P2_1", "property": "electric field gradients and quadrupole couplings", "method": {"name": "r²SCAN+rVV10", "program": "dft", "known_error": "In our tests on 74 crystals, 83 quadrupole couplings of various elements lay typically 10% from the measured ones, and within 25% four times in five, though small ones can be far off."}, "notes": ["The gradients are for atoms at rest. Vzz is the tensor's principal value of largest size. A coupling is the size of eQVzz/h, for the isotope's tabulated quadrupole moment Q (Stone, IAEA, INDC(NDS)-0833, 2021). A site's number counts its element's sites in the structure's order.", "Our tests had no ²H. Where water or a CH₃, NH₃ or NH₄ group turns, a measured coupling is an average, and can be far smaller.", "The remaining notes are on the crystal's structure and ground state.", "In a crystal of molecules, the gap in r²SCAN+rVV10 was typically 35 to 45% narrower than by G₀W₀ in our tests."], "caution": "Some of these results are doubtful; see the notes after them.", "values": {"sites": {"C1": {"Vzz_1e21_V_per_m2": 2.76, "asymmetry": 0.26}, "C2": {"Vzz_1e21_V_per_m2": 2.84, "asymmetry": 0.08}, "C3": {"Vzz_1e21_V_per_m2": 3.52, "asymmetry": 0.24}, "C4": {"Vzz_1e21_V_per_m2": 2.91, "asymmetry": 0.06}, "C5": {"Vzz_1e21_V_per_m2": 2.48, "asymmetry": 0.23}, "C6": {"Vzz_1e21_V_per_m2": -0.55, "asymmetry": 0.95}, "C7": {"Vzz_1e21_V_per_m2": -3.47, "asymmetry": 0.75}, "C8": {"Vzz_1e21_V_per_m2": 2.69, "asymmetry": 0.24}, "C9": {"Vzz_1e21_V_per_m2": 2.99, "asymmetry": 0.64}, "C10": {"Vzz_1e21_V_per_m2": 2.16, "asymmetry": 0.45}, "C11": {"Vzz_1e21_V_per_m2": 0.53, "asymmetry": 0.28}, "H1": {"Vzz_1e21_V_per_m2": 3.32, "asymmetry": 0.2, "isotope": "2H", "quadrupole_coupling_size_MHz": 0.23, "highest_NQR_line_MHz": 0.184}, "H2": {"Vzz_1e21_V_per_m2": 2.9, "asymmetry": 0.07, "isotope": "2H", "quadrupole_coupling_size_MHz": 0.2, "highest_NQR_line_MHz": 0.154}, "H3": {"Vzz_1e21_V_per_m2": 2.65, "asymmetry": 0.06, "isotope": "2H", "quadrupole_coupling_size_MHz": 0.183, "highest_NQR_line_MHz": 0.14}, "H4": {"Vzz_1e21_V_per_m2": 2.77, "asymmetry": 0.06, "isotope": "2H", "quadrupole_coupling_size_MHz": 0.192, "highest_NQR_line_MHz": 0.147}, "H5": {"Vzz_1e21_V_per_m2": 2.86, "asymmetry": 0.06, "isotope": "2H", "quadrupole_coupling_size_MHz": 0.198, "highest_NQR_line_MHz": 0.152}, "H6": {"Vzz_1e21_V_per_m2": 2.75, "asymmetry": 0.03, "isotope": "2H", "quadrupole_coupling_size_MHz": 0.19, "highest_NQR_line_MHz": 0.144}, "H7": {"Vzz_1e21_V_per_m2": 2.68, "asymmetry": 0.02, "isotope": "2H", "quadrupole_coupling_size_MHz": 0.185, "highest_NQR_line_MHz": 0.14}, "H8": {"Vzz_1e21_V_per_m2": 2.88, "asymmetry": 0.07, "isotope": "2H", "quadrupole_coupling_size_MHz": 0.199, "highest_NQR_line_MHz": 0.153}, "H9": {"Vzz_1e21_V_per_m2": 2.92, "asymmetry": 0.07, "isotope": "2H", "quadrupole_coupling_size_MHz": 0.202, "highest_NQR_line_MHz": 0.155}, "H10": {"Vzz_1e21_V_per_m2": 2.78, "asymmetry": 0.03, "isotope": "2H", "quadrupole_coupling_size_MHz": 0.192, "highest_NQR_line_MHz": 0.145}, "H11": {"Vzz_1e21_V_per_m2": 2.91, "asymmetry": 0.07, "isotope": "2H", "quadrupole_coupling_size_MHz": 0.201, "highest_NQR_line_MHz": 0.154}, "H12": {"Vzz_1e21_V_per_m2": 2.79, "asymmetry": 0.03, "isotope": "2H", "quadrupole_coupling_size_MHz": 0.193, "highest_NQR_line_MHz": 0.146}, "H13": {"Vzz_1e21_V_per_m2": 2.84, "asymmetry": 0.04, "isotope": "2H", "quadrupole_coupling_size_MHz": 0.196, "highest_NQR_line_MHz": 0.149}, "O": {"Vzz_1e21_V_per_m2": -17.1, "asymmetry": 0.84, "isotope": "17O", "quadrupole_coupling_size_MHz": 10.6, "highest_NQR_line_MHz": 2.87}, "Br": {"Vzz_1e21_V_per_m2": 72.5, "asymmetry": 0.1, "Vzz_axis": "towards a neighbouring C", "isotope": "79Br", "quadrupole_coupling_size_MHz": 541, "highest_NQR_line_MHz": 271}}}, "structure": {"cell": {"a": 9.036, "b": 5.007, "c": 11.499, "beta": 106.26}, "sites": [["C", "2a", 0.0321, 0, 0.2568], ["C", "2a", 0.0385, 0.1307, 0.1515], ["C", "2a", 0.0865, 0.5823, 0.6802], ["C", "2a", 0.1338, 0.7897, 0.3004], ["C", "2a", 0.1407, 0.0511, 0.0876], ["C", "2a", 0.217, 0.3754, 0.7008], ["C", "2a", 0.2365, 0.8354, 0.1308], ["C", "2a", 0.2364, 0.7062, 0.2375], ["C", "2a", 0.3445, 0.4568, 0.6479], ["C", "2a", 0.3678, 0.3332, 0.5518], ["C", "2a", 0.4429, 0.6851, 0.7085], ["H", "2a", 0.0059, 0.45, 0.5131], ["H", "2a", 0.037, 0.7991, 0.8812], ["H", "2a", 0.1347, 0.7747, 0.7174], ["H", "2a", 0.1352, 0.6891, 0.3844], ["H", "2a", 0.1455, 0.1575, 0.0066], ["H", "2a", 0.1661, 0.1865, 0.6611], ["H", "2a", 0.2632, 0.3447, 0.7987], ["H", "2a", 0.2939, 0.1713, 0.5067], ["H", "2a", 0.3146, 0.5425, 0.2711], ["H", "2a", 0.3804, 0.8748, 0.6918], ["H", "2a", 0.4617, 0.3925, 0.5157], ["H", "2a", 0.4813, 0.6587, 0.8068], ["H", "2a", 0.4557, 0.2039, 0.3246], ["O", "2a", 0.0193, 0.6246, 0.5536], ["Br", "2a", 0.3717, 0.7098, 0.042]], "relaxed_in": "r²SCAN+rVV10", "starting_structure": "a measured one from the Crystallography Open Database"}, "ground_state": {"method": "r²SCAN+rVV10", "program": "dft", "energy_above_hull_meV_per_atom": 168, "magnetic_order": "none"}, "notes_on_the_results": {"notes": ["Among the atoms of Br, Vzz lies along 2 different directions.", "By Löwdin's projections, Br's p orbital along the axis of Vzz holds 1.21 electrons, and the two across it 1.94 each on average. These counts move charge from anions to cations, so they compare only between sites with like neighbours, and to about 0.03 electron. In our tests such counts followed large changes of a gradient, but not always those of about 10%.", "Where the asymmetry is near 1, Vzz's sign and axis say little.", "The remaining notes are on the crystal's structure and ground state.", "Its volume ends 6% smaller than in the measured structure from which it began. The calculation leaves out thermal and zero-point expansion."]}, "run_times": {"this_property": ["r²SCAN+rVV10 single point with electric field gradients (52 atoms, 80 k-points): 22 s on 16 vCPUs (AMD EPYC).", "r²SCAN+rVV10 single point (52 atoms, 80 k-points): 36 s on 16 vCPUs (AMD EPYC).", "Together these used 15 vCPU-minutes."]}}